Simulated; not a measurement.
{"formula": "Ca2Ni3GaSi4", "space_group": "P-4m2", "property": "optical response and colour of a metal", "method": {"name": "r²SCAN", "program": "dft", "known_error": "In our tests on 21 metals, its reflectance near 633 nm missed the measured one by 4 percentage points in the median, but by 19 to 28 in copper, TiN and AuAl₂, and in an earlier test by 38 in VN."}, "notes": ["The spectrum is that of independent particles, without local fields or spin–orbit coupling. The free electrons' damping isn't calculated, but taken as 0.1 eV. The transitions between bands are smeared by 0.1 eV, and their lifetimes, which would smooth peaks and dips, are left out.", "A reflectance is a flat surface's at normal incidence, and the colour is that of its mirror reflection in daylight. They and ε are means over polarisations. The film is free-standing and has that mean ε, and the sunlight is AM1.5G. The sphere is far smaller than the wavelength, and a value for a range is a mean over photon energy.", "The lowest plasmon is taken as the first energy at which ε₁ rises through zero with an ε₂ under 2, or under 5 if that zero is sharp. The strongest peak of energy loss can lie far higher. Over 8 eV ε₁ often grazes zero, so the plasmon can be many eV wide, and another zero could have counted. Its energy hasn't been tested against measurement."], "values": {"unscreened_plasma_energy_of_free_electrons_eV": 5.02, "least_unscreened_plasma_energy_over_polarisations_eV": 3.77, "polarisation_of_plasmon_and_onset": "across c", "lowest_plasmon_eV": 16.33, "interband_onset_eV": null, "reflectance_percent": {"450 nm": 42, "550 nm": 44, "633 nm": 47, "650 nm": 49}, "permittivity_at_633_nm": {"ε1": -1.8, "ε2": 10}, "interband_ε2": {"0.5 eV": 69, "0.75 eV": 34, "1 eV": 24, "1.25 eV": 21, "1.5 eV": 14, "2 eV": 10, "3 eV": 10, "5 eV": 7.8}, "plasmonic_quality_−ε1/ε2_at_633_nm": 0.17, "colour_CIELAB": {"L*": 72, "a*": 2, "b*": 2, "C*": 3}, "sunlight_absorbed_by_an_opaque_piece_percent": 41, "daylight_through_a_10_nm_film_percent": 38, "width_of_hyperbolic_range_eV": 0.0, "absorption_of_a_small_sphere_in_water_um2_per_um3": {"400 to 700 nm": 21, "700 to 1350 nm": 7.3}, "mean_interband_ε2_from_800_to_2500_nm": 29}, "structure": {"cell": {"a": 3.959, "c": 9.894}, "sites": [["Ca", "2g", 0, 0.5, 0.2578], ["Ni", "1a", 0, 0, 0], ["Ni", "2g", 0, 0.5, 0.6209], ["Ga", "1b", 0.5, 0.5, 0], ["Si", "1c", 0.5, 0.5, 0.5], ["Si", "1d", 0, 0, 0.5], ["Si", "2g", 0, 0.5, 0.8533]], "relaxed_in": "r²SCAN", "starting_structure": "a calculated one from the Alexandria database"}, "ground_state": {"method": "r²SCAN", "program": "dft", "energy_above_hull_meV_per_atom": 21, "magnetic_order": "none"}, "notes_on_the_results": {"notes": ["The free electrons' plasma energy is 5.02 eV (5.5 across c and 3.8 along c). The plasmon is given for light polarised across c, where the crystal conducts best. That polarisation's ε₁ first rises through zero at 2.00 eV, but with an ε₂ of 10 that is too damped to count as a plasmon. The lowest zero that is sharp, or has little loss, is the plasmon at 16.33 eV.", "For light polarised across c, the ε₂ of the transitions between bands is already over 1 at 0.3 eV, the lowest energy that is looked at, so no onset is given. A clear window, in which it stays under 1 just above the plasmon, is looked for only where the plasmon lies under 5 eV.", "At 633 nm, depending on the polarisation, it reflects 44% across c and 53% along c, a contrast of 10 points by the unrounded values.", "The absorption of a small sphere of it in water has no strong, clear peak between 0.5 and 5 eV, but rises to 60 μm² per μm³ by 5 eV. The sphere's plasmon needs ε₁ near −3.5 and a small ε₂.", "From 4.98 eV to 5.56 eV, ε₁ is negative for one polarisation and positive for another, and that is the widest of several such stretches. But to count as hyperbolic it has to be larger in size than ε₂ in both, and no such range is 0.05 eV wide. Within that stretch it comes nearest at 5.32 eV, where ε is 0.80 + 8.2i across c and −1.4 + 5.9i along c."]}, "run_times": {"this_property": ["r²SCAN single point with independent-particle optics (10 atoms, 384 k-points, 192-point k-mesh for the optics, 127 bands, k·p interpolation between the k-points): 68 s on 4 vCPUs (AMD EPYC)."]}}